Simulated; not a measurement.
{"formula": "BaBi2Ta2O9", "space_group": "I4/mmm", "property": "Seebeck coefficient against doping and temperature", "of": {"carriers": "holes"}, "method": {"name": "Boltzmann equation at a constant relaxation time, on r²SCAN's bands with spin–orbit coupling", "program": "The DFT code and BoltzTraP2 26.3.1", "known_error": "In our only tests with gaps over 1 eV in r²SCAN, on three oxides and TiCoSb, whose gaps reach 2.2 eV, it fell short of all 14 measured coefficients, typically by a third. Our checks add no k-points between the lines that a note describes, so a value can occasionally be off by several times what they show, above all where many bands cross near an edge, as in a supercell."}, "notes": ["Each mass is that of one parabolic band with as many holes and the same conductivity or Seebeck coefficient.", "While one sign of carrier conducts, the coefficient depends on how the relaxation time changes with energy, and not on its length. The second set of values has scattering in proportion to the density of states, which in doped crystals missed measurements by more, nearly always falling short, and sometimes had the wrong sign.", "Doping only moves the Fermi level in the static crystal's bands, which is crude at 10²¹ per cm³. Phonon drag and polarons are left out, and whether the crystal can be so doped or so heated isn't calculated.", "The remaining notes are on the crystal's structure and ground state.", "A real form can lie above another if it is made at high pressure or temperature. DFT can also misrank two forms, as r²SCAN puts rutile above anatase, and hcp Co above bcc.", "With spin–orbit coupling a gap in r²SCAN is usually too narrow, so it needn't be nearer the real one than the gap without."], "caution": "Some of these results are doubtful; see the notes after them.", "structure": {"cell": {"a": 3.936, "c": 24.772}, "sites": [["Ba", "2a", 0, 0, 0], ["Bi", "4e", 0, 0, 0.2013], ["Ta", "4e", 0, 0, 0.411], ["O", "2b", 0, 0, 0.5], ["O", "4d", 0, 0.5, 0.25], ["O", "4e", 0, 0, 0.3357], ["O", "8g", 0, 0.5, 0.0816]], "relaxed_in": "r²SCAN", "starting_structure": "a calculated one from the Materials Project"}, "values": {"net_doping_per_cm3": [1e+18, 1e+19, 1e+20, 1e+21], "seebeck_coefficient_microvolt_per_K": {"300 K": [647, 449, 258, 89], "600 K": [735, 537, 340, 154], "900 K": [785, 586, 389, 198]}, "seebeck_coefficient_with_scattering_by_density_of_states_microvolt_per_K": {"300 K": [594, 396, 210, 65], "600 K": [690, 492, 297, 117], "900 K": [742, 544, 347, 160]}, "seebeck_coefficient_by_axis_microvolt_per_K": {"a": {"300 K": [647, 450, 259, 89], "600 K": [735, 537, 340, 153], "900 K": [784, 585, 388, 197]}, "c": {"300 K": [590, 391, 194, null], "600 K": [741, 543, 352, null], "900 K": [null, null, null, null]}}, "conductivity_over_relaxation_time_1e18_per_ohm_m_s": {"300 K": [0.0093, 0.092, 0.9, 8.2], "600 K": [0.008, 0.08, 0.79, 7.3], "900 K": [0.0071, 0.071, 0.7, 6.6]}, "conductivity_over_relaxation_time_by_axis_1e18_per_ohm_m_s": {"a": {"300 K": [0.014, 0.14, 1.3, 12], "600 K": [0.012, 0.12, 1.2, 11], "900 K": [0.011, 0.11, 1.0, 9.8]}, "c": {"300 K": [0.00031, 0.0031, 0.028, 0.1], "600 K": [0.0002, 0.0019, 0.019, null], "900 K": [null, null, null, null]}}, "fermi_level_below_the_valence_band_top_eV": {"300 K": [-0.13, -0.07, -0.01, 0.09], "600 K": [-0.32, -0.2, -0.08, 0.07], "900 K": [-0.53, -0.35, -0.17, 0.03]}, "conductivity_mass_in_electron_masses": {"300 K": [3.0, 3.1, 3.1, 3.4], "600 K": [3.5, 3.5, 3.6, 3.9], "900 K": [4.0, 4.0, 4.0, 4.3]}, "seebeck_mass_in_electron_masses": {"300 K": [3.3, 3.3, 3.4, 3.1], "600 K": [3.2, 3.2, 3.2, 3.2], "900 K": [3.2, 3.2, 3.2, 3.2]}, "highest_power_factor_over_relaxation_time_1e10_W_per_m_K2_s": {"300 K": 8.2, "600 K": 17, "900 K": 26}, "doping_at_that_power_factor_per_cm3": {"300 K": 4e+20, "600 K": 9e+20, "900 K": 1e+21}, "seebeck_coefficient_at_that_power_factor_microvolt_per_K": {"300 K": 149, "600 K": 160, "900 K": 198}, "gap_of_these_bands_eV": 2.16}, "ground_state": {"method": "r²SCAN", "program": "dft", "energy_above_hull_meV_per_atom": 17, "magnetic_order": "none"}, "notes_on_the_results": {"notes": ["The bands have a gap of 2.16 eV, against a gap of 2.62 eV without spin–orbit coupling.", "The sums count the calculated bands' states within 1.2 eV of the band edges, with BoltzTraP2's limit on the Fermi function's argument (fd._FD_XMAX) set to 60. For the second set, our script finds the mean squared velocity at each energy in bins of 0.005 meV, on up to eight randomly shifted k-meshes.", "BoltzTraP2 interpolated the bands from 315 k-points that symmetry leaves distinct, and misses further points near the edges by about 1 meV. The crystal's lattice planes lie up to 12.4 Å apart, so each k-point near a band edge was put on a line of 16 across the zone, at right angles to those planes. As a check, the sums were repeated with lines of half as many, and with a Fourier series that is smoother from one line to the next, each time with other random shifts. That changes the given tables of Seebeck coefficients and conductivities by 3% or less, with a coefficient's size taken as at least 86 μV/K and at most 500. Any that it changes by over 5%, or doesn't give, is null, as is an axis's coefficient wherever its conductivity is. So is any mass or power factor that rests on one, or itself changes by over 10%, or whose best doping isn't settled.", "The values without an axis are for grains of all orientations side by side. It can conduct under 5% as well along c as it does at best, so the coefficient there is of little use.", "The highest power factor is sought among the dopings of 10¹⁷ to 10²¹ per cm³ that give the coefficient the carriers' own sign, and leave the Fermi level within 0.5 eV of the gap. At 900 K it is still rising at one of those limits.", "The remaining notes are on the crystal's structure and ground state.", "The crystal lies 17 meV per atom above another structure of this formula, one built by analogy with a form of BaBi₂Nb₂O₉, in space group Cmc2_1.", "Without spin–orbit coupling, a wide gap in r²SCAN of an oxide of Bi is typically within about 10% of the measured edge of absorption."]}, "run_times": {"this_property": ["r²SCAN+SOC single point with band energies, 4 runs (14 atoms, 49 k-points): from 9 s (bands at 13 k-points) to 96 s (bands at 241 k-points) on 16 vCPUs, summing to 2.4 min.", "BoltzTraP2, band interpolation and Boltzmann transport, 3 runs (14 atoms, 12 bands): from 11 s (175 irreducible k-points) to 17 s (315 irreducible k-points) on 4 vCPUs (AMD EPYC), summing to 41 s.", "Together these used 41 vCPU-minutes."]}}